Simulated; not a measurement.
{"formula": "Sc5Rh4Sn", "space_group": "P4/mmm", "property": "Mössbauer parameters", "of": {"nucleus": "119Sn"}, "method": {"name": "r²SCAN", "program": "dft", "known_error": "In our tests its isomer shifts missed 27 measured ones by 0.12 mm/s on average, and its splittings were typically a quarter off, and too large for tin(II)."}, "notes": ["The parameters are for atoms at rest. Velocities are for the γ ray of 23.87 keV. The splitting has the sign of eQVzz, for the excited level's tabulated quadrupole moment Q of −132 mb (Stone, IAEA, INDC(NDS)-0833, 2021).", "The isomer shift is against CaSnO₃ or SnO₂, from the density at the nucleus by a straight line that is fitted to the measured shifts of 27 sites. How well it ranks similar crystals hasn't been tested.", "Spin–orbit coupling is left out, which can move the gradients at and beside Sn. In our tests it moved some heavy elements' by next to nothing, and Bi's in Bi₂Se₃ by over half."], "structure": {"cell": {"a": 3.174, "c": 17.725}, "sites": [["Sc", "1a", 0, 0, 0], ["Sc", "2g", 0, 0, 0.1845], ["Sc", "2g", 0, 0, 0.3703], ["Rh", "2h", 0.5, 0.5, 0.0922], ["Rh", "2h", 0.5, 0.5, 0.2787], ["Sn", "1d", 0.5, 0.5, 0.5]], "relaxed_in": "r²SCAN", "starting_structure": "a calculated one from the Alexandria database"}, "values": {"sites": {"Sn": {"isomer_shift_mm_per_s": 1.98, "quadrupole_splitting_mm_per_s": 1.43, "Vzz_1e21_V_per_m2": -17.3, "asymmetry": 0, "Vzz_axis": "along c"}}}, "ground_state": {"method": "r²SCAN", "program": "dft", "energy_above_hull_meV_per_atom": 39, "magnetic_order": "none"}, "notes_on_the_results": {"notes": ["By Löwdin's projections, Sn's valence shell holds 1.46 s and 3.10 p electrons, of which the p orbital along the axis of Vzz holds 1.23 electrons, and the two across it 0.93 each on average. These counts move charge from anions to cations, so they compare only between sites with like neighbours, and to about 0.03 electron. In our tests such counts followed large changes of a gradient, but not always those of about 10%. In a few test crystals an s electron was worth about +3.6 mm/s of shift, and a p electron −0.4."]}, "run_times": {"this_property": ["r²SCAN single point with electric field gradients, 2 runs (10 atoms): 12 s (1,176 k-points) and 17 s (2,166 k-points) on 16 vCPUs (AMD EPYC).", "r²SCAN single point (10 atoms, 484 k-points): 27 s on 4 vCPUs (AMD EPYC).", "Together these used 9.5 vCPU-minutes."]}}